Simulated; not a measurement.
{"material": "amorphous SiO₂/largely crystalline HfO₂ with an oxide layer of 50% Ca and 50% Sm", "family": "dipole layers between amorphous silica and largely crystalline hafnia", "design": {"dopant": "Sm", "codopant": "Ca", "share": 50}, "added_cations_1e14_per_cm2": {"Ca": 3.63, "Sm": 3.63}, "method": "Learned potentials made this structure. NEP89 quenched the two films, and PET-MAD relaxed them, and then, with every mass set to 25 u, melted the middle of the stack at 5000 K, held it at 3200 K for 4.5 ps, cooled it to 1400 K in 9 ps and then to 100 K, and relaxed it. r²SCAN in our DFT code at 500 eV (PAW, Γ point, dipole correction) then relaxed it for up to 12 steps, towards 0.12 eV/Å. Atoms tagged 0 stayed where the potentials put them, and those tagged 2 moved as one body. The undoped stacks' and crystalline oxides' values were calculated beforehand in our DFT code, with the same PAW files. A threshold shift is the vacuum step of a blank, which is the same stack with a layer of HfO₂, less this stack's. The learned potential is poor for open 4f shells, so it melted Y in place of Sm, and only the DFT relaxation tells the two apart. There Sm is trivalent, with its 4f electrons held in the core, so their levels are left out of the gap.", "check_against_measurements": "This method missed its check: for six elements, differences between mean shifts were 0.32 V off, where 0.25 was allowed and predicting no change gives 0.44. That supports a large change's direction, and not its size. The other quantities are unchecked. No measured shift was compared for Ca. No measured shift was compared for Sm.", "limits": "There is no silicon channel, gate metal or fixed charge, and the layer was put at the interface by hand. The potentials have no explicit long-range electrostatics. PET-MAD's energies favour large dipoles more than r²SCAN's do, so it probably exaggerates differences between layers. The slab's free faces can set its gap. The melt's height is fixed by an assumed volume for each oxide, which the added thickness mostly repeats.", "note": "This is one small glass. Its step scatters from glass to glass by 0.6 to 1.2 V, depending on the layer, so only the mean of many is a prediction. A state's shares are as our DFT code divides it among the atoms, and another division would give other shares.", "caution": "Some of these results are doubtful; see the notes after them.", "zero_of_the_shifts": "The blank only adds HfO₂ to HfO₂, which should shift nothing, yet its vacuum step lies 0.26 ± 0.05 V from that of the stack with no layer, for an unknown cause. So the zero of these shifts is unsure by about that much, and those from the blank were mostly more negative than the measured ones.", "threshold_shift_of_all_cells_V": {"mean": -0.645, "standard_error": 0.078, "cells": 128, "mean_from_the_stack_with_no_layer": -0.38}, "r2SCAN": {"vacuum_step_hafnia_less_silica_eV": -1.772, "slab_gap_eV": 3.821, "highest_filled_state_shares": {"O": 0.95, "Si": 0.03, "Hf": 0.0, "Ca": 0.01, "Sm": 0.01}, "lowest_empty_state_shares": {"O": 0.45, "Si": 0.0, "Hf": 0.43, "Ca": 0.0, "Sm": 0.11}, "threshold_shift_V": -0.155, "largest_force_left_eV_per_angstrom": 0.078, "dopants": {"Ca": {"effective_coordination_number": 4.73, "oxygen_bond_angstrom": 2.335, "share_of_its_oxygens_on_Si": 0.87, "share_of_its_oxygens_on_Hf": 0.2}, "Sm": {"effective_coordination_number": 5.69, "oxygen_bond_angstrom": 2.341, "share_of_its_oxygens_on_Si": 0.52, "share_of_its_oxygens_on_Hf": 0.68}}, "Si_O_Si_bridges": 39, "oxygens_on_one_Si": 18, "O_O_bonds": 0}, "structure_from_the_learned_potentials": {"cell_angstrom": [10.5, 10.5, 29.0], "elements": "O O O O Si O O Si Si Si O O Si O O O O Si Si O O O O O Si Si O Si O O O O O Si Si Si O Si Si Si Si O O O O O O Si O O O O O O O O O O Si Si Si O O Si O O Si O O O Si O O O O O Hf O O Hf O O O O Hf O O O O O O O Hf O Hf O Hf O O Hf O O Hf Hf Hf Hf O Hf Hf O O Hf O O Hf O O O O O O Hf Hf O Hf O O O O O Hf Hf Hf O O Hf O Hf O O Hf O O O Ca O O Sm O O O Ca O Ca O Ca Sm O Sm O O Sm", "tags": "101101000001100010010001011001010111111110001101100101011110111010010001211112222122122111112211122211121112211212122121211121121212222212211222111111111111111111", "positions_angstrom": [[5.197, 7.502, 16.604], [8.428, 9.501, 7.422], [1.217, 2.708, 9.609], [10.178, 6.02, 13.568], [6.46, 1.243, 5.945], [9.133, 0.888, 15.484], [7.334, 5.438, 5.662], [0.918, 10.482, 6.46], [5.293, 10.36, 8.19], [8.407, 6.592, 6.121], [3.147, 2.494, 6.028], [1.976, 3.946, 15.249], [3.84, 6.382, 10.642], [2.041, 4.934, 5.999], [6.105, 4.55, 7.912], [6.341, 0.931, 7.538], [4.975, 10.294, 9.757], [0.314, 2.493, 8.272], [7.405, 8.448, 8.117], [1.799, 9.507, 10.478], [0.814, 1.424, 7.182], [8.409, 8.034, 5.29], [5.873, 8.886, 7.729], [4.881, 3.193, 10.254], [0.693, 5.272, 6.866], [4.805, 9.408, 11.089], [6.253, 9.505, 11.791], [3.574, 0.929, 6.074], [9.287, 2.164, 8.665], [7.888, 0.65, 10.619], [3.861, 0.274, 7.549], [3.693, 9.979, 12.095], [2.281, 0.068, 5.562], [0.628, 9.306, 9.328], [4.525, 6.414, 15.569], [5.596, 0.42, 15.174], [9.752, 2.465, 11.17], [0.853, 6.372, 9.662], [9.246, 1.349, 10.09], [1.05, 3.357, 16.411], [2.106, 9.514, 12.099], [7.872, 6.982, 7.613], [10.147, 10.115, 5.511], [5.003, 0.852, 5.275], [6.262, 4.413, 12.244], [0.049, 7.81, 9.69], [0.218, 3.897, 7.531], [7.721, 9.574, 11.028], [1.439, 10.492, 13.222], [9.927, 5.966, 6.095], [1.153, 6.205, 8.094], [8.334, 7.528, 14.921], [7.592, 0.254, 5.285], [7.557, 8.629, 9.708], [3.555, 4.084, 8.039], [8.648, 8.877, 12.103], [3.815, 5.279, 11.848], [6.286, 9.577, 14.583], [0.541, 3.499, 10.923], [6.264, 4.364, 6.28], [4.826, 3.912, 11.761], [10.144, 0.013, 9.76], [0.184, 5.052, 10.356], [4.898, 4.13, 8.953], [1.412, 3.588, 12.236], [6.743, 2.852, 5.831], [3.355, 4.049, 6.413], [2.29, 6.653, 10.344], [0.94, 9.397, 7.664], [4.732, 4.597, 5.725], [8.635, 9.6, 5.812], [4.753, 5.678, 9.545], [4.713, 9.455, 21.909], [8.842, 0.722, 20.14], [8.862, 9.436, 17.833], [6.478, 3.307, 18.175], [10.057, 7.598, 17.643], [7.482, 0.709, 23.669], [2.184, 9.453, 21.703], [0.942, 2.455, 23.291], [7.481, 7.711, 23.681], [10.055, 5.946, 18.893], [7.481, 4.204, 23.675], [5.038, 4.209, 23.718], [4.848, 0.465, 18.385], [5.038, 7.703, 23.72], [4.717, 2.457, 21.904], [8.527, 7.786, 20.089], [8.117, 6.781, 17.491], [8.526, 4.139, 20.076], [3.378, 5.986, 18.106], [6.377, 1.876, 14.992], [6.186, 2.456, 23.298], [9.96, 9.455, 21.912], [9.262, 5.691, 15.187], [3.456, 0.674, 20.063], [7.723, 2.384, 19.493], [5.04, 0.708, 23.72], [7.433, 5.964, 21.72], [6.185, 9.455, 23.301], [1.172, 1.714, 16.3], [3.381, 7.788, 20.125], [8.19, 2.486, 16.042], [0.936, 5.956, 23.294], [2.315, 2.341, 19.385], [2.151, 9.495, 19.58], [1.097, 0.649, 18.893], [3.598, 7.705, 22.189], [6.181, 5.956, 23.301], [3.341, 4.082, 19.959], [7.767, 4.246, 15.104], [8.846, 7.707, 22.202], [0.655, 9.262, 16.3], [7.431, 9.457, 21.716], [8.024, 5.966, 19.359], [4.715, 5.958, 21.901], [10.294, 4.209, 23.722], [0.25, 6.498, 16.242], [2.235, 7.709, 23.667], [6.357, 0.8, 19.601], [9.962, 5.959, 21.908], [4.691, 4.316, 18.196], [7.754, 9.616, 19.629], [6.131, 8.879, 18.719], [3.601, 4.207, 22.186], [5.883, 5.867, 19.022], [0.983, 8.044, 19.006], [2.188, 2.458, 21.703], [5.99, 0.21, 16.79], [2.235, 4.202, 23.66], [4.642, 7.475, 18.59], [3.603, 0.706, 22.186], [8.849, 4.208, 22.201], [10.295, 0.707, 23.72], [9.964, 2.459, 21.908], [0.94, 9.453, 23.293], [4.251, 2.98, 12.948], [8.852, 0.707, 22.198], [2.235, 0.704, 23.657], [3.538, 9.396, 18.07], [10.318, 0.44, 17.051], [2.185, 5.962, 21.707], [10.292, 7.704, 23.725], [7.437, 2.461, 21.714], [10.098, 8.374, 13.6], [4.549, 7.807, 10.962], [3.901, 2.277, 18.091], [5.787, 3.998, 14.308], [4.706, 4.865, 16.226], [9.962, 3.736, 16.104], [1.412, 3.639, 18.053], [1.884, 5.567, 13.505], [8.844, 1.916, 17.866], [6.789, 7.731, 13.209], [5.474, 6.264, 14.28], [2.32, 2.107, 13.762], [1.675, 5.84, 19.448], [3.976, 0.386, 15.029], [2.521, 9.164, 15.038], [3.093, 7.026, 15.173], [1.895, 8.114, 12.932], [7.123, 8.618, 16.428]]}, "structure_after_r2SCAN": {"cell_angstrom": [10.5, 10.5, 29.0], "elements": "O O O O Si O O Si Si Si O O Si O O O O Si Si O O O O O Si Si O Si O O O O O Si Si Si O Si Si Si Si O O O O O O Si O O O O O O O O O O Si Si Si O O Si O O Si O O O Si O O O O O Hf O O Hf O O O O Hf O O O O O O O Hf O Hf O Hf O O Hf O O Hf Hf Hf Hf O Hf Hf O O Hf O O Hf O O O O O O Hf Hf O Hf O O O O O Hf Hf Hf O O Hf O Hf O O Hf O O O Ca O O Sm O O O Ca O Ca O Ca Sm O Sm O O Sm", "tags": "101101000001100010010001011001010111111110001101100101011110111010010001211112222122122111112211122211121112211212122121211121121212222212211222111111111111111111", "positions_angstrom": [[5.713, 7.384, 16.628], [8.428, 9.501, 7.422], [1.248, 2.696, 9.588], [10.517, 5.822, 13.588], [6.46, 1.243, 5.945], [9.357, 0.767, 15.789], [7.334, 5.438, 5.662], [0.918, 10.482, 6.46], [5.293, 10.36, 8.19], [8.407, 6.592, 6.121], [3.147, 2.494, 6.028], [2.329, 3.872, 15.289], [3.924, 6.391, 10.654], [2.041, 4.934, 5.999], [6.105, 4.55, 7.912], [6.341, 0.931, 7.538], [5.045, 10.309, 9.768], [0.314, 2.493, 8.272], [7.405, 8.448, 8.117], [1.892, 9.509, 10.485], [0.814, 1.424, 7.182], [8.409, 8.034, 5.29], [5.873, 8.886, 7.729], [4.854, 3.17, 10.231], [0.693, 5.272, 6.866], [4.926, 9.403, 11.09], [6.368, 9.486, 11.798], [3.574, 0.929, 6.074], [9.287, 2.164, 8.665], [7.957, 0.653, 10.634], [3.861, 0.274, 7.549], [3.831, 9.993, 12.104], [2.281, 0.068, 5.562], [0.697, 9.312, 9.342], [4.996, 6.319, 15.59], [5.965, 0.376, 15.191], [9.825, 2.476, 11.179], [0.929, 6.36, 9.673], [9.307, 1.36, 10.1], [1.455, 3.269, 16.483], [2.264, 9.485, 12.093], [7.872, 6.982, 7.613], [10.147, 10.115, 5.511], [5.003, 0.852, 5.275], [6.424, 4.359, 12.039], [0.138, 7.81, 9.744], [0.218, 3.897, 7.531], [7.818, 9.572, 11.008], [1.591, 10.42, 13.239], [9.927, 5.966, 6.095], [1.153, 6.205, 8.094], [8.707, 7.423, 14.804], [7.592, 0.254, 5.285], [7.596, 8.627, 9.702], [3.555, 4.084, 8.039], [8.788, 8.862, 12.036], [3.953, 5.295, 11.871], [6.641, 9.544, 14.559], [0.643, 3.481, 10.938], [6.264, 4.364, 6.28], [4.928, 3.904, 11.723], [10.218, 0.025, 9.776], [0.286, 5.045, 10.398], [4.898, 4.13, 8.953], [1.577, 3.506, 12.214], [6.743, 2.852, 5.831], [3.355, 4.049, 6.413], [2.381, 6.638, 10.32], [0.94, 9.397, 7.664], [4.732, 4.597, 5.725], [8.635, 9.6, 5.812], [4.798, 5.673, 9.543], [5.308, 9.327, 21.989], [9.409, 0.588, 20.232], [9.391, 9.341, 17.966], [7.179, 3.13, 18.026], [10.633, 7.545, 17.664], [8.077, 0.581, 23.748], [2.779, 9.325, 21.783], [1.537, 2.327, 23.371], [8.076, 7.583, 23.76], [10.592, 5.826, 18.877], [8.076, 4.076, 23.755], [5.633, 4.081, 23.797], [5.41, 0.286, 18.49], [5.633, 7.575, 23.8], [5.312, 2.329, 21.984], [9.074, 7.649, 20.162], [8.692, 6.707, 17.476], [9.072, 4.04, 20.157], [3.986, 5.828, 18.147], [6.768, 1.809, 15.053], [6.782, 2.328, 23.377], [10.555, 9.327, 21.992], [9.649, 5.625, 15.258], [4.039, 0.54, 20.14], [8.327, 2.263, 19.582], [5.635, 0.58, 23.8], [8.028, 5.836, 21.8], [6.78, 9.327, 23.381], [1.549, 1.631, 16.283], [3.981, 7.654, 20.193], [8.518, 2.491, 16.305], [1.531, 5.828, 23.373], [2.926, 2.215, 19.425], [2.709, 9.37, 19.642], [1.699, 0.541, 18.959], [4.194, 7.578, 22.268], [6.776, 5.828, 23.381], [3.974, 3.931, 20.012], [8.206, 4.149, 15.182], [9.441, 7.579, 22.282], [1.131, 9.191, 16.506], [8.026, 9.329, 21.796], [8.625, 5.856, 19.358], [5.31, 5.83, 21.981], [10.889, 4.081, 23.802], [0.716, 6.49, 16.182], [2.83, 7.581, 23.747], [6.951, 0.706, 19.648], [10.557, 5.831, 21.988], [5.286, 4.187, 18.172], [8.303, 9.489, 19.717], [6.652, 8.804, 18.789], [4.196, 4.079, 22.265], [6.481, 5.7, 19.005], [1.55, 7.914, 19.078], [2.783, 2.33, 21.783], [6.372, 0.127, 16.8], [2.83, 4.075, 23.74], [5.212, 7.339, 18.621], [4.198, 0.578, 22.266], [9.444, 4.08, 22.28], [10.89, 0.579, 23.8], [10.559, 2.331, 21.988], [1.535, 9.325, 23.372], [4.421, 2.989, 12.949], [9.447, 0.579, 22.277], [2.83, 0.576, 23.736], [4.077, 9.24, 18.143], [10.753, 0.398, 17.171], [2.78, 5.834, 21.787], [10.888, 7.576, 23.804], [8.032, 2.334, 21.794], [10.35, 8.095, 13.314], [4.636, 7.816, 10.944], [4.52, 2.143, 18.154], [6.23, 3.88, 14.184], [5.214, 4.761, 16.229], [10.362, 3.692, 16.293], [1.974, 3.487, 18.099], [2.227, 5.438, 13.591], [9.514, 1.89, 18.056], [7.037, 7.744, 13.2], [5.882, 6.189, 14.26], [2.54, 2.037, 13.747], [2.236, 5.69, 19.517], [4.351, 0.354, 15.032], [2.874, 9.078, 15.037], [3.546, 6.908, 15.221], [2.153, 8.045, 12.884], [7.669, 8.628, 16.402]]}, "notes_on_the_results": {"known_limit": "Where our DFT code holds a lanthanide's 4f shell in the core, it uses pslibrary's PAW files with an added f projector. That projector was set by agreement with VASP, so a repeat in VASP isn't wholly independent. "}, "run_times": ["melt and quench of 2 cells with the learned potential PET-MAD, 64 runs (162 atoms): 2,143 to 5,808 s each on 4 vCPUs (AMD EPYC, Intel Xeon).", "r²SCAN relaxation in our DFT code, 128 runs (162 atoms): 126 to 911 s each on 16 vCPUs (AMD EPYC, Intel Xeon).", "HSE06 single point in our DFT code, 4 runs (162 atoms): 661 to 1,191 s each on 16 vCPUs (AMD EPYC, Intel Xeon)."]}